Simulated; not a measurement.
{"formula": "SbO(PO4)", "space_group": "P2_12_12_1", "property": "band gap", "method": {"name": "HSE06, without phonons or spin–orbit coupling, but for the values that name the coupling", "program": "dft", "known_error": "In our tests on crystals other than halides to which it gave 4 to 6 eV, HSE06 missed 14 measured band gaps by 0.4 eV on average, nearly always too narrow, and 28 edges of absorption by as much, either way."}, "notes": ["The change that spin–orbit coupling makes to the gap is from HSE06 made self-consistent with it.", "Coordinates of k are in the reciprocal axes of the conventional cell."], "caution": "The crystal's structure or ground state is in some doubt; see the notes after the results.", "structure": {"cell": {"a": 4.829, "b": 8.578, "c": 8.983}, "sites": [["Sb", "4a", 0.1195, 0.1479, 0.3976], ["P", "4a", 0.1084, 0.5337, 0.7854], ["O", "4a", 0.0511, 0.5044, 0.9523], ["O", "4a", 0.0837, 0.8261, 0.0368], ["O", "4a", 0.1607, 0.0201, 0.806], ["O", "4a", 0.1791, 0.5914, 0.2428], ["O", "4a", 0.2114, 0.7005, 0.7527]], "relaxed_in": "r²SCAN", "starting_structure": "a guess, made by putting other elements into another crystal's structure, and relaxing or resizing it with learned potentials"}, "values": {"band_gap_eV": 4.65, "gap_type": "direct", "valence_top_at": "Γ", "conduction_bottom_at": "Γ", "least_direct_gap_eV": 4.65, "band_gap_with_spin_orbit_eV": 4.66, "least_direct_gap_with_spin_orbit_eV": 4.66}, "ground_state": {"method": "r²SCAN", "program": "dft", "energy_above_hull_meV_per_atom": 13, "band_gap_eV": 3.49, "band_gap_with_spin_orbit_eV": 3.5, "magnetic_order": "none"}, "notes_on_the_results": {"notes": ["The valence bands are as high at the zone-boundary point k = (0, 0.5, 0), to within 0.01 eV.", "The remaining notes are on the crystal's structure and ground state.", "The crystal lies 13 meV per atom above another structure of this formula, a measured one (COD 1530584) in space group C2/c."]}, "run_times": {"this_property": ["HSE06 single point (28 atoms, 16 k-points): 23 s on 16 vCPUs (AMD EPYC).", "HSE06 single point with band energies (28 atoms, 12 k-points, bands at 2 k-points): 30 s on 16 vCPUs (AMD EPYC).", "HSE06+SOC single point with band energies (28 atoms, 12 k-points, bands at 2 k-points): 1.9 min on 32 vCPUs (AMD EPYC).", "Together these used 75 vCPU-minutes."]}}